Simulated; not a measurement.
{"material": "amorphous BTmO₃ on GaN", "family": "amorphous insulators on GaN and silicon carbide", "design": {"channel": "GaN", "host": "B", "guest": "Tm", "share": 0.5, "nitrogen": 0}, "what": "one periodic stack of amorphous BTmO₃ and GaN(0001), with two interfaces", "formula": "Ga120Tm24B24H18N120O81", "method": "Quenched from the melt with the learned potential PET-MAD, and partly relaxed in r²SCAN (our DFT code) with the channel's inner planes held. The barriers use this stack's line-up, HSE06 edges for the channel, and dielectric-dependent PBE0 edges for the vibrating glass. The channel is two mirrored halves, whose backs are capped with hydrogen and face each other across a gap.", "check_against_measurements": {"summary": "Barriers for holes were compared with 18 photoemission values from three groups, mostly of simple oxides on GaN. A change of insulator within one group's values was 0.63 eV off, against 1.03 eV for predicting no change, but among the metal oxides alone it was hardly better than predicting no change. Barriers for electrons failed the same check (1.6 eV off, no better than no change), and oxynitrides, the interface's own dipole and the other properties are unchecked.", "properties": {"barrier for holes": {"bar": "missed, with an error in a change of 0.63 eV, where 0.5 was allowed and predicting no change gives 1.03", "least_change_taken_as_resolved": "0.65 eV"}}, "failed": {"barrier for electrons": "an error in a change of 1.63 eV, against a bar of 0.50 and 1.60 for predicting no change"}}, "known_limit": "Against 12 measured cases on GaN and SiC, ten of this method's conduction edges were within about 0.8 eV, as often high as low. MgO's was about 3 eV too low, and that of an oxide of Al and Ti 1.5 eV too high. So a change in the barrier for electrons between insulators was no better than predicting none. Where our DFT code holds a lanthanide's 4f shell in the core, it uses pslibrary's PAW files with an added f projector. That projector was set by agreement with VASP, so a repeat in VASP isn't wholly independent.", "caveats": ["The learned potential treated Tm as Lu. DFT has Tm with its 4f shell in the core, so the edges leave out any 4f levels.", "By our own rule, a cell is partly crystallised if its cations' strongest Bragg peak is over half a perfect crystal's. Glassy ones have 0.15 to 0.4 of it, and some lie between.", "The hybrid's gaps of these glasses can miss those of real films by about 2 eV either way. Silica's is 9.9 eV against a measured 8.9 (Afanas'ev and Stesmans, 2000), and MgO's barriers on GaN are 2.3 eV for holes and 0.1 for electrons, against a measured 1.2 and 2.8 (Supardan and colleagues, 2019)."], "quench_ps": 13.8, "partly_crystallised": false, "strongest_bragg_peak_of_the_cations": 0.224, "barriers_ev": {"electrons": 2.873, "holes": 1.425}, "r2scan_gap_at_one_k_point_ev": 2.267, "largest_force_left_ev_angstrom": 0.119, "structure_from_learned_potential": {"lattice_angstrom": [[9.567, 5.524, 0.0], [-9.567, 5.524, 0.0], [0.0, 0.0, 45.035]], "sites_fractional": [["Ga", 0.9868, 0.4842, 0.6237], ["Ga", 0.1449, 0.8217, 0.6222], ["Ga", 0.9973, 0.0031, 0.6244], ["Ga", 0.168, 0.3354, 0.6224], ["Ga", 0.3285, 0.6588, 0.6234], ["Ga", 0.325, 0.1599, 0.6243], ["Ga", 0.5055, 0.4932, 0.6236], ["Ga", 0.6657, 0.8272, 0.6229], ["Ga", 0.4922, 0.9914, 0.6221], ["Ga", 0.6671, 0.3261, 0.6224], ["Ga", 0.8481, 0.6702, 0.6225], ["Ga", 0.8288, 0.1652, 0.6196], ["N", 0.1586, 0.6586, 0.6109], ["N", 0.3205, 0.9895, 0.6101], ["N", 0.163, 0.1668, 0.6094], ["N", 0.3388, 0.4985, 0.609], ["N", 0.4956, 0.8244, 0.6093], ["N", 0.4975, 0.3229, 0.6094], ["N", 0.6729, 0.6624, 0.6098], ["N", 0.83, 0.9977, 0.609], ["N", 0.6582, 0.158, 0.6072], ["N", 0.8297, 0.496, 0.6085], ["N", 0.9964, 0.843, 0.6062], ["N", 0.0005, 0.3302, 0.6076], ["Ga", 0.1657, 0.6656, 0.5659], ["Ga", 0.3314, 0.9991, 0.5659], ["Ga", 0.1659, 0.1662, 0.5658], ["Ga", 0.3345, 0.4999, 0.5655], ["Ga", 0.4997, 0.832, 0.5656], ["Ga", 0.4996, 0.3318, 0.5657], ["Ga", 0.6677, 0.6659, 0.5659], ["Ga", 0.8336, 0.9992, 0.5654], ["Ga", 0.6652, 0.1657, 0.5645], ["Ga", 0.8328, 0.4997, 0.5651], ["Ga", 0.9995, 0.8351, 0.5641], ["Ga", 0.0009, 0.3336, 0.5646], ["N", 0.0, 0.5, 0.5511], ["N", 0.1667, 0.8333, 0.5511], ["N", 0.0, 0.0, 0.5511], ["N", 0.1667, 0.3333, 0.5511], ["N", 0.3333, 0.6667, 0.5511], ["N", 0.3333, 0.1667, 0.5511], ["N", 0.5, 0.5, 0.5511], ["N", 0.6667, 0.8333, 0.5511], ["N", 0.5, 0.0, 0.5511], ["N", 0.6667, 0.3333, 0.5511], ["N", 0.8333, 0.6667, 0.5511], ["N", 0.8333, 0.1667, 0.5511], ["Ga", 0.0, 0.5, 0.5077], ["Ga", 0.1667, 0.8333, 0.5077], ["Ga", 0.0, 0.0, 0.5077], ["Ga", 0.1667, 0.3333, 0.5077], ["Ga", 0.3333, 0.6667, 0.5077], ["Ga", 0.3333, 0.1667, 0.5077], ["Ga", 0.5, 0.5, 0.5077], ["Ga", 0.6667, 0.8333, 0.5077], ["Ga", 0.5, 0.0, 0.5077], ["Ga", 0.6667, 0.3333, 0.5077], ["Ga", 0.8333, 0.6667, 0.5077], ["Ga", 0.8333, 0.1667, 0.5077], ["N", 0.1667, 0.6667, 0.4935], ["N", 0.3333, 1.0, 0.4935], ["N", 0.1667, 0.1667, 0.4935], ["N", 0.3333, 0.5, 0.4935], ["N", 0.5, 0.8333, 0.4935], ["N", 0.5, 0.3333, 0.4935], ["N", 0.6667, 0.6667, 0.4935], ["N", 0.8333, 1.0, 0.4935], ["N", 0.6667, 0.1667, 0.4935], ["N", 0.8333, 0.5, 0.4935], ["N", 0.0, 0.8333, 0.4935], ["N", 1.0, 0.3333, 0.4935], ["Ga", 0.1667, 0.6667, 0.45], ["Ga", 0.3333, 1.0, 0.45], ["Ga", 0.1667, 0.1667, 0.45], ["Ga", 0.3333, 0.5, 0.45], ["Ga", 0.5, 0.8333, 0.45], ["Ga", 0.5, 0.3333, 0.45], ["Ga", 0.6667, 0.6667, 0.45], ["Ga", 0.8333, 1.0, 0.45], ["Ga", 0.6667, 0.1667, 0.45], ["Ga", 0.8333, 0.5, 0.45], ["Ga", 0.0, 0.8333, 0.45], ["Ga", 1.0, 0.3333, 0.45], ["N", 0.0, 0.5, 0.4358], ["N", 0.1667, 0.8333, 0.4358], ["N", 0.0, 0.0, 0.4358], ["N", 0.1667, 0.3333, 0.4358], ["N", 0.3333, 0.6667, 0.4358], ["N", 0.3333, 0.1667, 0.4358], ["N", 0.5, 0.5, 0.4358], ["N", 0.6667, 0.8333, 0.4358], ["N", 0.5, 0.0, 0.4358], ["N", 0.6667, 0.3333, 0.4358], ["N", 0.8333, 0.6667, 0.4358], ["N", 0.8333, 0.1667, 0.4358], ["Ga", 0.0, 0.5, 0.3923], ["Ga", 0.1667, 0.8333, 0.3923], ["Ga", 0.0, 0.0, 0.3923], ["Ga", 0.1667, 0.3333, 0.3923], ["Ga", 0.3333, 0.6667, 0.3923], ["Ga", 0.3333, 0.1667, 0.3923], ["Ga", 0.5, 0.5, 0.3923], ["Ga", 0.6667, 0.8333, 0.3923], ["Ga", 0.5, 0.0, 0.3923], ["Ga", 0.6667, 0.3333, 0.3923], ["Ga", 0.8333, 0.6667, 0.3923], ["Ga", 0.8333, 0.1667, 0.3923], ["N", 0.1667, 0.6667, 0.3781], ["N", 0.3333, 1.0, 0.3781], ["N", 0.1667, 0.1667, 0.3781], ["N", 0.3333, 0.5, 0.3781], ["N", 0.5, 0.8333, 0.3781], ["N", 0.5, 0.3333, 0.3781], ["N", 0.6667, 0.6667, 0.3781], ["N", 0.8333, 1.0, 0.3781], ["N", 0.6667, 0.1667, 0.3781], ["N", 0.8333, 0.5, 0.3781], ["N", 0.0, 0.8333, 0.3781], ["N", 1.0, 0.3333, 0.3781], ["H", 0.3333, 1.0, 0.3555], ["H", 0.1667, 0.1667, 0.3555], ["H", 0.3333, 0.5, 0.3555], ["H", 0.5, 0.8333, 0.3555], ["H", 0.6667, 0.6667, 0.3555], ["H", 0.6667, 0.1667, 0.3555], ["H", 0.8333, 0.5, 0.3555], ["H", 0.0, 0.8333, 0.3555], ["H", 1.0, 0.3333, 0.3555], ["Ga", 0.999, 0.5011, 0.9983], ["Ga", 0.1482, 0.8222, 0.0007], ["Ga", 0.0018, 0.0098, 0.0055], ["Ga", 0.1664, 0.3382, 0.0023], ["Ga", 0.3398, 0.6734, 0.9979], ["Ga", 0.3244, 0.1671, 0.0], ["Ga", 0.5032, 0.5048, 0.006], ["Ga", 0.6709, 0.8438, 0.9964], ["Ga", 0.5019, 0.0054, 0.9999], ["Ga", 0.6652, 0.3303, 0.9994], ["Ga", 0.8538, 0.6769, 0.9992], ["Ga", 0.8359, 0.1733, 0.9996], ["N", 0.1688, 0.6656, 0.0131], ["N", 0.3258, 0.9967, 0.0114], ["N", 0.17, 0.176, 0.0173], ["N", 0.3362, 0.5049, 0.0144], ["N", 0.5045, 0.8401, 0.0137], ["N", 0.4974, 0.3331, 0.0133], ["N", 0.6757, 0.6734, 0.0103], ["N", 0.831, 0.0056, 0.0147], ["N", 0.6673, 0.1685, 0.0149], ["N", 0.8304, 0.4996, 0.013], ["N", 0.9993, 0.8437, 0.018], ["N", 0.0012, 0.3383, 0.0152], ["Ga", 0.1671, 0.6658, 0.0569], ["Ga", 0.3321, 0.9989, 0.0567], ["Ga", 0.1676, 0.1681, 0.0593], ["Ga", 0.3322, 0.5008, 0.0583], ["Ga", 0.5009, 0.8344, 0.0569], ["Ga", 0.4998, 0.3318, 0.058], ["Ga", 0.6704, 0.6704, 0.0571], ["Ga", 0.8319, 0.0009, 0.0577], ["Ga", 0.6673, 0.1665, 0.0577], ["Ga", 0.8333, 0.4996, 0.057], ["Ga", 0.0002, 0.8343, 0.0597], ["Ga", 0.9995, 0.3337, 0.0578], ["N", 0.0, 0.5, 0.0719], ["N", 0.1667, 0.8333, 0.0719], ["N", 0.0, 0.0, 0.0719], ["N", 0.1667, 0.3333, 0.0719], ["N", 0.3333, 0.6667, 0.0719], ["N", 0.3333, 0.1667, 0.0719], ["N", 0.5, 0.5, 0.0719], ["N", 0.6667, 0.8333, 0.0719], ["N", 0.5, 0.0, 0.0719], ["N", 0.6667, 0.3333, 0.0719], ["N", 0.8333, 0.6667, 0.0719], ["N", 0.8333, 0.1667, 0.0719], ["Ga", 0.0, 0.5, 0.1153], ["Ga", 0.1667, 0.8333, 0.1153], ["Ga", 0.0, 0.0, 0.1153], ["Ga", 0.1667, 0.3333, 0.1153], ["Ga", 0.3333, 0.6667, 0.1153], ["Ga", 0.3333, 0.1667, 0.1153], ["Ga", 0.5, 0.5, 0.1153], ["Ga", 0.6667, 0.8333, 0.1153], ["Ga", 0.5, 0.0, 0.1153], ["Ga", 0.6667, 0.3333, 0.1153], ["Ga", 0.8333, 0.6667, 0.1153], ["Ga", 0.8333, 0.1667, 0.1153], ["N", 0.1667, 0.6667, 0.1296], ["N", 0.3333, 1.0, 0.1296], ["N", 0.1667, 0.1667, 0.1296], ["N", 0.3333, 0.5, 0.1296], ["N", 0.5, 0.8333, 0.1296], ["N", 0.5, 0.3333, 0.1296], ["N", 0.6667, 0.6667, 0.1296], ["N", 0.8333, 1.0, 0.1296], ["N", 0.6667, 0.1667, 0.1296], ["N", 0.8333, 0.5, 0.1296], ["N", 0.0, 0.8333, 0.1296], ["N", 1.0, 0.3333, 0.1296], ["Ga", 0.1667, 0.6667, 0.173], ["Ga", 0.3333, 1.0, 0.173], ["Ga", 0.1667, 0.1667, 0.173], ["Ga", 0.3333, 0.5, 0.173], ["Ga", 0.5, 0.8333, 0.173], ["Ga", 0.5, 0.3333, 0.173], ["Ga", 0.6667, 0.6667, 0.173], ["Ga", 0.8333, 1.0, 0.173], ["Ga", 0.6667, 0.1667, 0.173], ["Ga", 0.8333, 0.5, 0.173], ["Ga", 0.0, 0.8333, 0.173], ["Ga", 1.0, 0.3333, 0.173], ["N", 0.0, 0.5, 0.1872], ["N", 0.1667, 0.8333, 0.1872], ["N", 0.0, 0.0, 0.1872], ["N", 0.1667, 0.3333, 0.1872], ["N", 0.3333, 0.6667, 0.1872], ["N", 0.3333, 0.1667, 0.1872], ["N", 0.5, 0.5, 0.1872], ["N", 0.6667, 0.8333, 0.1872], ["N", 0.5, 0.0, 0.1872], ["N", 0.6667, 0.3333, 0.1872], ["N", 0.8333, 0.6667, 0.1872], ["N", 0.8333, 0.1667, 0.1872], ["Ga", 0.0, 0.5, 0.2307], ["Ga", 0.1667, 0.8333, 0.2307], ["Ga", 0.0, 0.0, 0.2307], ["Ga", 0.1667, 0.3333, 0.2307], ["Ga", 0.3333, 0.6667, 0.2307], ["Ga", 0.3333, 0.1667, 0.2307], ["Ga", 0.5, 0.5, 0.2307], ["Ga", 0.6667, 0.8333, 0.2307], ["Ga", 0.5, 0.0, 0.2307], ["Ga", 0.6667, 0.3333, 0.2307], ["Ga", 0.8333, 0.6667, 0.2307], ["Ga", 0.8333, 0.1667, 0.2307], ["N", 0.1667, 0.6667, 0.2449], ["N", 0.3333, 1.0, 0.2449], ["N", 0.1667, 0.1667, 0.2449], ["N", 0.3333, 0.5, 0.2449], ["N", 0.5, 0.8333, 0.2449], ["N", 0.5, 0.3333, 0.2449], ["N", 0.6667, 0.6667, 0.2449], ["N", 0.8333, 1.0, 0.2449], ["N", 0.6667, 0.1667, 0.2449], ["N", 0.8333, 0.5, 0.2449], ["N", 0.0, 0.8333, 0.2449], ["N", 1.0, 0.3333, 0.2449], ["H", 0.3333, 1.0, 0.2675], ["H", 0.1667, 0.1667, 0.2675], ["H", 0.3333, 0.5, 0.2675], ["H", 0.5, 0.8333, 0.2675], ["H", 0.6667, 0.6667, 0.2675], ["H", 0.6667, 0.1667, 0.2675], ["H", 0.8333, 0.5, 0.2675], ["H", 0.0, 0.8333, 0.2675], ["H", 1.0, 0.3333, 0.2675], ["O", 0.2748, 0.1607, 0.9597], ["O", 0.8306, 0.9974, 0.844], ["O", 0.3985, 0.4584, 0.7717], ["Tm", 0.9375, 0.3534, 0.8716], ["Tm", 0.5127, 0.844, 0.9317], ["B", 0.1441, 0.1645, 0.9532], ["B", 0.5466, 0.0041, 0.8695], ["O", 0.27, 0.8172, 0.9312], ["O", 0.7652, 0.868, 0.7224], ["O", 0.1, 0.0125, 0.725], ["Tm", 0.9585, 0.3998, 0.7432], ["B", 0.3121, 0.2151, 0.812], ["O", 0.2274, 0.2619, 0.7995], ["B", 0.7635, 0.2651, 0.797], ["O", 0.1889, 0.3622, 0.6642], ["O", 0.3442, 0.4933, 0.7027], ["O", 0.4605, 0.8777, 0.8826], ["Tm", 0.295, 0.9849, 0.7332], ["B", 0.3328, 0.5643, 0.9104], ["O", 0.4713, 0.8625, 0.8198], ["O", 0.778, 0.6441, 0.6987], ["O", 0.1137, 0.1753, 0.9218], ["O", 0.6713, 0.1279, 0.8029], ["O", 0.0619, 0.9063, 0.913], ["O", 0.2096, 0.8356, 0.8256], ["Tm", 0.3141, 0.6096, 0.7485], ["O", 0.0047, 0.7202, 0.9711], ["O", 0.8927, 0.4972, 0.8985], ["O", 0.7415, 0.8928, 0.8921], ["O", 0.8774, 0.3339, 0.817], ["O", 0.5288, 0.4815, 0.6637], ["O", 0.2849, 0.0981, 0.8843], ["B", 0.9542, 0.1343, 0.7485], ["O", 0.3675, 0.243, 0.7252], ["B", 0.247, 0.3464, 0.8621], ["B", 0.5216, 0.0104, 0.6881], ["O", 0.8015, 0.7183, 0.9297], ["O", 0.2681, 0.4257, 0.9157], ["Tm", 0.6507, 0.1233, 0.7417], ["Tm", 0.5263, 0.3417, 0.7608], ["O", 0.4733, 0.6442, 0.9065], ["O", 0.5299, 0.7138, 0.7345], ["B", 0.9961, 0.4684, 0.8136], ["Tm", 0.2797, 0.7165, 0.8495], ["O", 0.644, 0.9335, 0.7584], ["B", 0.7855, 0.5396, 0.7139], ["O", 0.6505, 0.4543, 0.8965], ["O", 0.6963, 0.8849, 0.9565], ["O", 0.0142, 0.3303, 0.9194], ["B", 0.2348, 0.7412, 0.9062], ["Tm", 0.8159, 0.0247, 0.6875], ["B", 0.5604, 0.1697, 0.945], ["O", 0.2832, 0.8021, 0.76], ["O", 0.1628, 0.8312, 0.7014], ["O", 0.7259, 0.327, 0.8681], ["O", 0.9955, 0.0085, 0.6668], ["Tm", 0.9744, 0.6923, 0.924], ["O", 0.3828, 0.6219, 0.8236], ["O", 0.6281, 0.2919, 0.9598], ["O", 0.2878, 0.6135, 0.6648], ["Tm", 0.0955, 0.6268, 0.6863], ["Tm", 0.0953, 0.7535, 0.7838], ["O", 0.8985, 0.7086, 0.7621], ["O", 0.998, 0.1758, 0.7203], ["B", 0.0754, 0.0049, 0.7551], ["O", 0.1432, 0.5413, 0.7216], ["O", 0.9115, 0.549, 0.7177], ["O", 0.1567, 0.3019, 0.9615], ["Tm", 0.7626, 0.9945, 0.7994], ["O", 0.3766, 0.384, 0.859], ["B", 0.4922, 0.7533, 0.8151], ["Tm", 0.4911, 0.2502, 0.874], ["Tm", 0.6656, 0.6567, 0.8933], ["B", 0.9481, 0.333, 0.9468], ["O", 0.8796, 0.699, 0.8132], ["O", 0.9933, 0.7226, 0.6543], ["O", 0.8089, 0.2725, 0.7068], ["O", 0.9825, 0.0454, 0.7661], ["O", 0.9459, 0.4341, 0.6641], ["O", 0.8713, 0.1752, 0.7625], ["Tm", 0.1954, 0.214, 0.6977], ["Tm", 0.5904, 0.6559, 0.6934], ["O", 0.5094, 0.1598, 0.9169], ["Tm", 0.5134, 0.2962, 0.6867], ["O", 0.1637, 0.3951, 0.7668], ["O", 0.3145, 0.1732, 0.6648], ["O", 0.1208, 0.3142, 0.8624], ["O", 0.462, 0.9636, 0.6616], ["B", 0.1382, 0.3165, 0.9265], ["O", 0.6574, 0.4278, 0.7225], ["O", 0.7512, 0.3268, 0.7717], ["O", 0.0257, 0.0407, 0.9655], ["O", 0.6809, 0.6121, 0.8462], ["O", 0.4701, 0.1171, 0.7648], ["O", 0.3885, 0.6811, 0.9598], ["O", 0.2497, 0.6235, 0.9003], ["O", 0.6841, 0.8253, 0.6633], ["B", 0.7565, 0.4307, 0.8883], ["O", 0.2614, 0.0924, 0.8258], ["O", 0.8223, 0.1834, 0.6599], ["O", 0.4584, 0.2966, 0.8097], ["O", 0.6123, 0.9806, 0.7021], ["O", 0.0652, 0.5221, 0.8399], ["O", 0.8587, 0.2069, 0.959], ["O", 0.03, 0.5324, 0.787], ["B", 0.6478, 0.841, 0.7386], ["O", 0.5165, 0.0357, 0.9581], ["Tm", 0.2775, 0.0225, 0.9258], ["B", 0.8226, 0.69, 0.8414], ["B", 0.2751, 0.4916, 0.6778], ["Tm", 0.5145, 0.5264, 0.8151], ["O", 0.9047, 0.7589, 0.8647], ["B", 0.2588, 0.3687, 0.7789], ["Tm", 0.9762, 0.8344, 0.6946], ["O", 0.1619, 0.7621, 0.8841], ["O", 0.6917, 0.3087, 0.6634], ["Tm", 0.1291, 0.9259, 0.8607], ["O", 0.6736, 0.5465, 0.7841], ["O", 0.4872, 0.0929, 0.7058], ["O", 0.6928, 0.0636, 0.872], ["O", 0.9875, 0.4619, 0.9581], ["B", 0.7563, 0.98, 0.8687], ["B", 0.8182, 0.302, 0.6747], ["O", 0.613, 0.7643, 0.8054], ["Tm", 0.418, 0.0217, 0.8084], ["B", 0.8098, 0.6484, 0.7845], ["O", 0.1529, 0.9682, 0.7717], ["O", 0.4939, 0.074, 0.8539], ["Tm", 0.8909, 0.9417, 0.9285]]}, "structure_after_r2scan": {"lattice_angstrom": [[9.567, 5.524, 0.0], [-9.567, 5.524, 0.0], [0.0, 0.0, 45.035]], "sites_fractional": [["Ga", 0.9905, 0.4853, 0.6242], ["Ga", 0.1489, 0.8216, 0.6225], ["Ga", 0.9986, 0.001, 0.6244], ["Ga", 0.1673, 0.3328, 0.6215], ["Ga", 0.3314, 0.6573, 0.6234], ["Ga", 0.3271, 0.1614, 0.6246], ["Ga", 0.5097, 0.4944, 0.6236], ["Ga", 0.6667, 0.8261, 0.6232], ["Ga", 0.494, 0.9914, 0.6222], ["Ga", 0.6697, 0.3263, 0.6226], ["Ga", 0.8506, 0.6698, 0.6227], ["Ga", 0.8305, 0.1651, 0.6204], ["N", 0.1621, 0.6578, 0.6107], ["N", 0.3228, 0.9906, 0.6102], ["N", 0.1641, 0.165, 0.609], ["N", 0.3404, 0.4968, 0.6089], ["N", 0.497, 0.8241, 0.6092], ["N", 0.5001, 0.3233, 0.6092], ["N", 0.6759, 0.6634, 0.6094], ["N", 0.8312, 0.9974, 0.6092], ["N", 0.6603, 0.1578, 0.6074], ["N", 0.833, 0.4965, 0.6087], ["N", 0.9985, 0.8409, 0.6063], ["N", 0.0004, 0.3299, 0.6073], ["Ga", 0.166, 0.6653, 0.5662], ["Ga", 0.3314, 0.9992, 0.5662], ["Ga", 0.1661, 0.1659, 0.5658], ["Ga", 0.3349, 0.4998, 0.5656], ["Ga", 0.4998, 0.8319, 0.5657], ["Ga", 0.4999, 0.3317, 0.5659], ["Ga", 0.6683, 0.6662, 0.5659], ["Ga", 0.8336, 0.9994, 0.5657], ["Ga", 0.6655, 0.1656, 0.5648], ["Ga", 0.8332, 0.4998, 0.5654], ["Ga", 0.9996, 0.8349, 0.5643], ["Ga", 0.0005, 0.3335, 0.5648], ["N", 0.0, 0.5, 0.5511], ["N", 0.1667, 0.8333, 0.5511], ["N", 0.0, 0.0, 0.5511], ["N", 0.1667, 0.3333, 0.5511], ["N", 0.3333, 0.6667, 0.5511], ["N", 0.3333, 0.1667, 0.5511], ["N", 0.5, 0.5, 0.5511], ["N", 0.6667, 0.8333, 0.5511], ["N", 0.5, 0.0, 0.5511], ["N", 0.6667, 0.3333, 0.5511], ["N", 0.8333, 0.6667, 0.5511], ["N", 0.8333, 0.1667, 0.5511], ["Ga", 0.0, 0.5, 0.5077], ["Ga", 0.1667, 0.8333, 0.5077], ["Ga", 0.0, 0.0, 0.5077], ["Ga", 0.1667, 0.3333, 0.5077], ["Ga", 0.3333, 0.6667, 0.5077], ["Ga", 0.3333, 0.1667, 0.5077], ["Ga", 0.5, 0.5, 0.5077], ["Ga", 0.6667, 0.8333, 0.5077], ["Ga", 0.5, 0.0, 0.5077], ["Ga", 0.6667, 0.3333, 0.5077], ["Ga", 0.8333, 0.6667, 0.5077], ["Ga", 0.8333, 0.1667, 0.5077], ["N", 0.1667, 0.6667, 0.4935], ["N", 0.3333, 1.0, 0.4935], ["N", 0.1667, 0.1667, 0.4935], ["N", 0.3333, 0.5, 0.4935], ["N", 0.5, 0.8333, 0.4935], ["N", 0.5, 0.3333, 0.4935], ["N", 0.6667, 0.6667, 0.4935], ["N", 0.8333, 1.0, 0.4935], ["N", 0.6667, 0.1667, 0.4935], ["N", 0.8333, 0.5, 0.4935], ["N", 0.0, 0.8333, 0.4935], ["N", 1.0, 0.3333, 0.4935], ["Ga", 0.1667, 0.6667, 0.45], ["Ga", 0.3333, 1.0, 0.45], ["Ga", 0.1667, 0.1667, 0.45], ["Ga", 0.3333, 0.5, 0.45], ["Ga", 0.5, 0.8333, 0.45], ["Ga", 0.5, 0.3333, 0.45], ["Ga", 0.6667, 0.6667, 0.45], ["Ga", 0.8333, 1.0, 0.45], ["Ga", 0.6667, 0.1667, 0.45], ["Ga", 0.8333, 0.5, 0.45], ["Ga", 0.0, 0.8333, 0.45], ["Ga", 1.0, 0.3333, 0.45], ["N", 0.0, 0.5, 0.4358], ["N", 0.1667, 0.8333, 0.4358], ["N", 0.0, 0.0, 0.4358], ["N", 0.1667, 0.3333, 0.4358], ["N", 0.3333, 0.6667, 0.4358], ["N", 0.3333, 0.1667, 0.4358], ["N", 0.5, 0.5, 0.4358], ["N", 0.6667, 0.8333, 0.4358], ["N", 0.5, 0.0, 0.4358], ["N", 0.6667, 0.3333, 0.4358], ["N", 0.8333, 0.6667, 0.4358], ["N", 0.8333, 0.1667, 0.4358], ["Ga", 0.0, 0.5, 0.3923], ["Ga", 0.1667, 0.8333, 0.3923], ["Ga", 0.0, 0.0, 0.3923], ["Ga", 0.1667, 0.3333, 0.3923], ["Ga", 0.3333, 0.6667, 0.3923], ["Ga", 0.3333, 0.1667, 0.3923], ["Ga", 0.5, 0.5, 0.3923], ["Ga", 0.6667, 0.8333, 0.3923], ["Ga", 0.5, 0.0, 0.3923], ["Ga", 0.6667, 0.3333, 0.3923], ["Ga", 0.8333, 0.6667, 0.3923], ["Ga", 0.8333, 0.1667, 0.3923], ["N", 0.1667, 0.6667, 0.3781], ["N", 0.3333, 1.0, 0.3781], ["N", 0.1667, 0.1667, 0.3781], ["N", 0.3333, 0.5, 0.3781], ["N", 0.5, 0.8333, 0.3781], ["N", 0.5, 0.3333, 0.3781], ["N", 0.6667, 0.6667, 0.3781], ["N", 0.8333, 1.0, 0.3781], ["N", 0.6667, 0.1667, 0.3781], ["N", 0.8333, 0.5, 0.3781], ["N", 0.0, 0.8333, 0.3781], ["N", 1.0, 0.3333, 0.3781], ["H", 0.3333, 1.0, 0.3555], ["H", 0.1667, 0.1667, 0.3555], ["H", 0.3333, 0.5, 0.3555], ["H", 0.5, 0.8333, 0.3555], ["H", 0.6667, 0.6667, 0.3555], ["H", 0.6667, 0.1667, 0.3555], ["H", 0.8333, 0.5, 0.3555], ["H", 0.0, 0.8333, 0.3555], ["H", 1.0, 0.3333, 0.3555], ["Ga", 0.0007, 0.5029, 0.9977], ["Ga", 0.1491, 0.8228, 0.0006], ["Ga", 0.0024, 0.01, 0.0055], ["Ga", 0.1671, 0.3381, 0.0019], ["Ga", 0.3413, 0.6735, 0.9976], ["Ga", 0.3251, 0.168, 0.9997], ["Ga", 0.5033, 0.506, 0.005], ["Ga", 0.6725, 0.8448, 0.9962], ["Ga", 0.5028, 0.0065, 0.9994], ["Ga", 0.6657, 0.3308, 0.9988], ["Ga", 0.8548, 0.6773, 0.9991], ["Ga", 0.837, 0.1746, 0.9992], ["N", 0.1702, 0.6663, 0.0131], ["N", 0.3269, 0.9977, 0.0115], ["N", 0.171, 0.1766, 0.0172], ["N", 0.3365, 0.5048, 0.0145], ["N", 0.5058, 0.8415, 0.0135], ["N", 0.4984, 0.3342, 0.013], ["N", 0.6764, 0.6738, 0.0105], ["N", 0.8323, 0.0073, 0.0148], ["N", 0.6681, 0.1693, 0.0147], ["N", 0.8315, 0.4996, 0.0128], ["N", 0.0, 0.8438, 0.018], ["N", 0.0025, 0.3396, 0.0149], ["Ga", 0.1672, 0.6656, 0.0568], ["Ga", 0.3321, 0.9989, 0.0565], ["Ga", 0.1677, 0.1683, 0.0591], ["Ga", 0.3322, 0.5006, 0.058], ["Ga", 0.5011, 0.8347, 0.0566], ["Ga", 0.4999, 0.3322, 0.0575], ["Ga", 0.6705, 0.6703, 0.0568], ["Ga", 0.8319, 0.0012, 0.0576], ["Ga", 0.6673, 0.1666, 0.0574], ["Ga", 0.8334, 0.4994, 0.0567], ["Ga", 0.0001, 0.8343, 0.0596], ["Ga", 0.9997, 0.3339, 0.0575], ["N", 0.0, 0.5, 0.0719], ["N", 0.1667, 0.8333, 0.0719], ["N", 0.0, 0.0, 0.0719], ["N", 0.1667, 0.3333, 0.0719], ["N", 0.3333, 0.6667, 0.0719], ["N", 0.3333, 0.1667, 0.0719], ["N", 0.5, 0.5, 0.0719], ["N", 0.6667, 0.8333, 0.0719], ["N", 0.5, 0.0, 0.0719], ["N", 0.6667, 0.3333, 0.0719], ["N", 0.8333, 0.6667, 0.0719], ["N", 0.8333, 0.1667, 0.0719], ["Ga", 0.0, 0.5, 0.1153], ["Ga", 0.1667, 0.8333, 0.1153], ["Ga", 0.0, 0.0, 0.1153], ["Ga", 0.1667, 0.3333, 0.1153], ["Ga", 0.3333, 0.6667, 0.1153], ["Ga", 0.3333, 0.1667, 0.1153], ["Ga", 0.5, 0.5, 0.1153], ["Ga", 0.6667, 0.8333, 0.1153], ["Ga", 0.5, 0.0, 0.1153], ["Ga", 0.6667, 0.3333, 0.1153], ["Ga", 0.8333, 0.6667, 0.1153], ["Ga", 0.8333, 0.1667, 0.1153], ["N", 0.1667, 0.6667, 0.1296], ["N", 0.3333, 1.0, 0.1296], ["N", 0.1667, 0.1667, 0.1296], ["N", 0.3333, 0.5, 0.1296], ["N", 0.5, 0.8333, 0.1296], ["N", 0.5, 0.3333, 0.1296], ["N", 0.6667, 0.6667, 0.1296], ["N", 0.8333, 1.0, 0.1296], ["N", 0.6667, 0.1667, 0.1296], ["N", 0.8333, 0.5, 0.1296], ["N", 0.0, 0.8333, 0.1296], ["N", 1.0, 0.3333, 0.1296], ["Ga", 0.1667, 0.6667, 0.173], ["Ga", 0.3333, 1.0, 0.173], ["Ga", 0.1667, 0.1667, 0.173], ["Ga", 0.3333, 0.5, 0.173], ["Ga", 0.5, 0.8333, 0.173], ["Ga", 0.5, 0.3333, 0.173], ["Ga", 0.6667, 0.6667, 0.173], ["Ga", 0.8333, 1.0, 0.173], ["Ga", 0.6667, 0.1667, 0.173], ["Ga", 0.8333, 0.5, 0.173], ["Ga", 0.0, 0.8333, 0.173], ["Ga", 1.0, 0.3333, 0.173], ["N", 0.0, 0.5, 0.1872], ["N", 0.1667, 0.8333, 0.1872], ["N", 0.0, 0.0, 0.1872], ["N", 0.1667, 0.3333, 0.1872], ["N", 0.3333, 0.6667, 0.1872], ["N", 0.3333, 0.1667, 0.1872], ["N", 0.5, 0.5, 0.1872], ["N", 0.6667, 0.8333, 0.1872], ["N", 0.5, 0.0, 0.1872], ["N", 0.6667, 0.3333, 0.1872], ["N", 0.8333, 0.6667, 0.1872], ["N", 0.8333, 0.1667, 0.1872], ["Ga", 0.0, 0.5, 0.2307], ["Ga", 0.1667, 0.8333, 0.2307], ["Ga", 0.0, 0.0, 0.2307], ["Ga", 0.1667, 0.3333, 0.2307], ["Ga", 0.3333, 0.6667, 0.2307], ["Ga", 0.3333, 0.1667, 0.2307], ["Ga", 0.5, 0.5, 0.2307], ["Ga", 0.6667, 0.8333, 0.2307], ["Ga", 0.5, 0.0, 0.2307], ["Ga", 0.6667, 0.3333, 0.2307], ["Ga", 0.8333, 0.6667, 0.2307], ["Ga", 0.8333, 0.1667, 0.2307], ["N", 0.1667, 0.6667, 0.2449], ["N", 0.3333, 1.0, 0.2449], ["N", 0.1667, 0.1667, 0.2449], ["N", 0.3333, 0.5, 0.2449], ["N", 0.5, 0.8333, 0.2449], ["N", 0.5, 0.3333, 0.2449], ["N", 0.6667, 0.6667, 0.2449], ["N", 0.8333, 1.0, 0.2449], ["N", 0.6667, 0.1667, 0.2449], ["N", 0.8333, 0.5, 0.2449], ["N", 0.0, 0.8333, 0.2449], ["N", 1.0, 0.3333, 0.2449], ["H", 0.3333, 1.0, 0.2675], ["H", 0.1667, 0.1667, 0.2675], ["H", 0.3333, 0.5, 0.2675], ["H", 0.5, 0.8333, 0.2675], ["H", 0.6667, 0.6667, 0.2675], ["H", 0.6667, 0.1667, 0.2675], ["H", 0.8333, 0.5, 0.2675], ["H", 0.0, 0.8333, 0.2675], ["H", 1.0, 0.3333, 0.2675], ["O", 0.2747, 0.1577, 0.9595], ["O", 0.8283, 0.993, 0.8437], ["O", 0.4011, 0.4533, 0.7715], ["Tm", 0.9298, 0.3461, 0.87], ["Tm", 0.5172, 0.8409, 0.9312], ["B", 0.1444, 0.1621, 0.9531], ["B", 0.5542, 0.0066, 0.8699], ["O", 0.275, 0.8109, 0.9316], ["O", 0.7433, 0.8583, 0.7232], ["O", 0.1021, 0.0139, 0.7255], ["Tm", 0.9641, 0.4043, 0.7431], ["B", 0.3223, 0.2154, 0.8123], ["O", 0.2327, 0.2515, 0.7981], ["B", 0.7723, 0.2714, 0.7966], ["O", 0.1779, 0.3542, 0.6627], ["O", 0.3429, 0.4674, 0.6996], ["O", 0.4695, 0.8789, 0.8829], ["Tm", 0.3018, 0.9991, 0.7343], ["B", 0.336, 0.5586, 0.9104], ["O", 0.4899, 0.8696, 0.8216], ["O", 0.7851, 0.6525, 0.6984], ["O", 0.111, 0.1711, 0.9219], ["O", 0.6795, 0.1346, 0.8025], ["O", 0.0693, 0.9022, 0.9137], ["O", 0.2146, 0.8349, 0.8274], ["Tm", 0.3085, 0.6207, 0.7578], ["O", 0.0069, 0.7201, 0.9712], ["O", 0.8853, 0.4877, 0.8979], ["O", 0.7433, 0.8918, 0.8924], ["O", 0.8892, 0.3393, 0.8161], ["O", 0.5442, 0.4886, 0.6629], ["O", 0.2887, 0.097, 0.8852], ["B", 0.9538, 0.1351, 0.748], ["O", 0.3728, 0.2411, 0.7257], ["B", 0.2386, 0.3431, 0.8606], ["B", 0.5248, 0.014, 0.6878], ["O", 0.8066, 0.7135, 0.9295], ["O", 0.2687, 0.4196, 0.9152], ["Tm", 0.6555, 0.1288, 0.7414], ["Tm", 0.5344, 0.3472, 0.7613], ["O", 0.4768, 0.6382, 0.907], ["O", 0.505, 0.7138, 0.7344], ["B", 0.0107, 0.4727, 0.8134], ["Tm", 0.2883, 0.7176, 0.8494], ["O", 0.6317, 0.9335, 0.7591], ["B", 0.7934, 0.5479, 0.7134], ["O", 0.6447, 0.4478, 0.8948], ["O", 0.7018, 0.8848, 0.9565], ["O", 0.0159, 0.3304, 0.9192], ["B", 0.2384, 0.7351, 0.9066], ["Tm", 0.8175, 0.0181, 0.6876], ["B", 0.5657, 0.1715, 0.944], ["O", 0.2959, 0.823, 0.7663], ["O", 0.1769, 0.8345, 0.7034], ["O", 0.7246, 0.3301, 0.8645], ["O", 0.9952, 0.0012, 0.6663], ["Tm", 0.9789, 0.6845, 0.9239], ["O", 0.3767, 0.6276, 0.8152], ["O", 0.6329, 0.2933, 0.9592], ["O", 0.2951, 0.6081, 0.6649], ["Tm", 0.1118, 0.6307, 0.6875], ["Tm", 0.096, 0.7611, 0.7861], ["O", 0.9026, 0.7141, 0.7625], ["O", 0.9973, 0.174, 0.7197], ["B", 0.0739, 0.0059, 0.7556], ["O", 0.1589, 0.5564, 0.7251], ["O", 0.9205, 0.5576, 0.7169], ["O", 0.1576, 0.3003, 0.9614], ["Tm", 0.7667, 0.9964, 0.7986], ["O", 0.3699, 0.3914, 0.8566], ["B", 0.4997, 0.7588, 0.8125], ["Tm", 0.488, 0.2469, 0.8704], ["Tm", 0.6699, 0.6531, 0.8933], ["B", 0.9509, 0.3358, 0.9463], ["O", 0.8835, 0.6993, 0.8137], ["O", 0.009, 0.7258, 0.6546], ["O", 0.8144, 0.2804, 0.707], ["O", 0.9774, 0.0434, 0.7658], ["O", 0.953, 0.4378, 0.6646], ["O", 0.8704, 0.1764, 0.7615], ["Tm", 0.2018, 0.2221, 0.6985], ["Tm", 0.5876, 0.6539, 0.695], ["O", 0.5183, 0.1604, 0.9157], ["Tm", 0.5204, 0.3013, 0.687], ["O", 0.1633, 0.3851, 0.7672], ["O", 0.3196, 0.1814, 0.6648], ["O", 0.1104, 0.3011, 0.8616], ["O", 0.4631, 0.9636, 0.6615], ["B", 0.1375, 0.3131, 0.9262], ["O", 0.6644, 0.437, 0.7224], ["O", 0.7611, 0.3354, 0.7715], ["O", 0.0261, 0.0393, 0.9658], ["O", 0.6834, 0.6178, 0.8458], ["O", 0.4792, 0.1258, 0.7649], ["O", 0.3954, 0.6777, 0.9602], ["O", 0.2571, 0.6211, 0.9], ["O", 0.6802, 0.8202, 0.6634], ["B", 0.7516, 0.4259, 0.8864], ["O", 0.2767, 0.0953, 0.8272], ["O", 0.8281, 0.1836, 0.6607], ["O", 0.468, 0.3036, 0.8112], ["O", 0.619, 0.9887, 0.7015], ["O", 0.0763, 0.5219, 0.8401], ["O", 0.8592, 0.2114, 0.9589], ["O", 0.0503, 0.5411, 0.787], ["B", 0.6277, 0.8377, 0.7391], ["O", 0.5155, 0.0357, 0.9577], ["Tm", 0.2882, 0.0202, 0.9263], ["B", 0.8254, 0.6912, 0.8417], ["B", 0.2754, 0.48, 0.676], ["Tm", 0.5153, 0.5294, 0.8146], ["O", 0.9073, 0.7562, 0.8654], ["B", 0.2615, 0.3603, 0.7782], ["Tm", 0.9894, 0.8335, 0.6947], ["O", 0.1654, 0.7566, 0.8846], ["O", 0.6963, 0.3094, 0.6632], ["Tm", 0.1346, 0.9237, 0.8618], ["O", 0.6767, 0.5511, 0.7841], ["O", 0.4902, 0.0964, 0.7053], ["O", 0.7018, 0.0694, 0.873], ["O", 0.9916, 0.4663, 0.9573], ["B", 0.7594, 0.9799, 0.869], ["B", 0.8244, 0.3046, 0.6751], ["O", 0.6191, 0.7643, 0.8039], ["Tm", 0.4252, 0.0156, 0.807], ["B", 0.8127, 0.6517, 0.7846], ["O", 0.1516, 0.9725, 0.773], ["O", 0.4988, 0.071, 0.8536], ["Tm", 0.8976, 0.9373, 0.9281]]}, "definitions": "The barrier for holes is the channel's valence edge less the insulator's, and that for electrons is the insulator's conduction edge less the channel's. By our own rule, the glass's valence edge passes over one filled level for every 20 anions, which in oxides usually puts it 0.2 to 0.7 eV under the highest, and with nitrogen can put it further. Its conduction edge passes over up to as many empty levels that are spread over fewer than ten atoms.", "run_times": ["r²SCAN and HSE06 on the channel's crystal in our DFT code (4 atoms): 11 s on 16 vCPUs (Intel Xeon).", "melt, quench and vibrations of the glass with PET-MAD, 6 runs (110 atoms): 1,447 to 2,064 s each on 4 vCPUs (AMD EPYC, Intel Xeon).", "r²SCAN relaxation of the glass in our DFT code, 6 runs (110 atoms): 179 to 534 s each on 16 vCPUs (AMD EPYC).", "levels of the glass in our DFT code, once with HSE06 and twice with dielectric-dependent PBE0, 6 runs (110 atoms): 210 to 608 s each on 16 vCPUs (AMD EPYC, Intel Xeon).", "melt and quench of the insulator on the channel with PET-MAD, 10 runs (297 atoms): 772 to 1,518 s each on 16 vCPUs (AMD EPYC, Intel Xeon).", "r²SCAN relaxation of the stack in our DFT code, 10 runs (387 atoms): 386 to 984 s each on 16 vCPUs (AMD EPYC, Intel Xeon)."]}